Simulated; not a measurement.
{"formula": "Mg2V2O7", "space_group": "P-1", "property": "point defect", "of": {"defect": "Mg vacancy", "site": ["Mg", "2i", 0.012, 0.2896, 0.084]}, "method": {"name": "HSE06 supercell at one k-point, with the atoms relaxed from where r²SCAN left them after a search in PBEsol, and corrected for its size", "program": "VASP 6.6.1, with our DFT code for the band gap and the permittivities, and pydefect 0.10.1 for the correction", "known_error": "This sort of defect wasn't checked systematically, but donors' levels deeper than 0.1 eV were 0.3 eV from measured ones on average, and anion vacancies' 0.5 eV; those tests had no relaxation in the hybrid."}, "notes": ["An element's sites are numbered in the order in which the structure lists them.", "The remaining notes are on the crystal's structure and ground state.", "A real form can lie above another if it is made at high pressure or temperature. DFT can also misrank two forms, as r²SCAN puts rutile above anatase, and hcp Co above bcc.", "In our tests on thirteen oxides of pentavalent V, the gap in r²SCAN was from 13% narrower than the measured one to 30% wider, and more often wider."], "caution": "Some of these results are doubtful; see the notes after them.", "structure": {"cell": {"a": 4.93, "b": 5.407, "c": 10.593, "alpha": 101.01, "beta": 102.38, "gamma": 98.56}, "sites": [["Mg", "2i", 0.012, 0.2896, 0.084], ["Mg", "2i", 0.0738, 0.2869, 0.5832], ["V", "2i", 0.3575, 0.2905, 0.8634], ["V", "2i", 0.4621, 0.1524, 0.3598], ["O", "2i", 0.1325, 0.4599, 0.7863], ["O", "2i", 0.1925, 0.0784, 0.933], ["O", "2i", 0.2095, 0.0543, 0.4379], ["O", "2i", 0.2642, 0.6147, 0.5402], ["O", "2i", 0.2929, 0.5813, 0.0449], ["O", "2i", 0.317, 0.2636, 0.2345], ["O", "2i", 0.3981, 0.1193, 0.7096]], "relaxed_in": "r²SCAN", "starting_structure": "a measured one from the Crystallography Open Database"}, "values": {"stable_charges": null, "transition_levels": null}, "ground_state": {"method": "r²SCAN", "program": "our DFT code", "energy_above_hull_meV_per_atom": 9, "magnetic_order": "none"}, "notes_on_the_results": {"notes": ["Charges from +4 to −2 were calculated, in a supercell of 88 atoms whose images lie 10.5 Å apart. There, at one mean-value k-point, away from Γ, VASP relaxed 137 defect structures with PBEsol, and then, with r²SCAN, the best at each charge that the defect held. A relaxation stops, often at its first step in the second functional, once it is predicted to gain under 4 meV more in the first or 8 meV in the second, and that gain is counted. One that runs out of steps may have up to 50 meV left. The size correction (after Kumagai and Oba) uses a static permittivity of 7.6 to 18.7 by axis. Each of two sites of Mg had its own search through the charges. The numbers here are for the site Mg1, on which the defect costs least in r²SCAN, to within 0.1 eV, in mid-gap.", "VASP then relaxed the perfect cell and eight of the defect's structures in HSE06, on the same lattice. The perfect cell's atoms moved by up to 0.02 Å, which gained 0.27 eV, and the defect's structures were given the same moves beforehand. The valence-band top is the perfect cell's highest level, moved by r²SCAN's step from its k-point to the true top. The gap of 4.47 eV is HSE06's by our DFT code on r²SCAN's structure, plus the 0.15 eV by which relaxing widened it at the cell's k-point.", "With r²SCAN, VASP also ran the states that are stable or nearly so in a larger supercell, of 176 atoms whose images lie 13.2 Å apart, but not every run there finished and came to rest. So they all keep the first cell's energies.", "Its levels in HSE06 aren't settled, since the perfect crystal itself may gain in that hybrid, on r²SCAN's lattice, by the distortion that the defect sets off.", "Counting from the valence-band top, the study from r²SCAN's energies, in HSE06's gap of 4.32 eV on r²SCAN's structure, has (+4/+2) at 0.06 eV; (+2/+1) at 1.75 eV; (+1/−2) at 1.85 eV.", "These further numbers aren't settled. By HSE06's own states, at +4, +3, +2, +1, 0, −1 and −2, (+4/+2) lies 0.22 eV above the valence-band top, the metastable (−1/−2) lies 1.55 eV above the valence-band top, (+2/+1) lies 1.92 eV above the valence-band top and (+1/−2) lies 2.00 eV above the valence-band top.", "The remaining notes are on the crystal's structure and ground state.", "The crystal lies 9 meV per atom above another structure of this formula, a measured one (COD 9009746) in space group P2_1/c."]}, "run_times": {"this_property": ["Our DFT code, r²SCAN single point (22 atoms, 40 k-points): 23 s on 4 vCPUs (Intel Xeon).", "Our DFT code, HSE06 single point with band energies (22 atoms, 24 k-points, bands at 5 k-points): 97 s on 16 vCPUs (AMD EPYC).", "Our DFT code, r²SCAN single point with band energies (22 atoms, 84 k-points, bands at 4 k-points): 7 s on 16 vCPUs (AMD EPYC).", "Our DFT code, r²SCAN DFPT Γ-point phonons, permittivity and Born charges with their ground state (22 atoms, 40 k-points, further k-points of its own for the field's response): 5 s on one H100 GPU.", "pydefect, finite-size charge corrections, 149 runs: 2 to 5 s each on 4 vCPUs, summing to 6.2 min.", "Its runs, timed or not, include those on the perfect crystal, and the semilocal search for the defect's structures."]}}